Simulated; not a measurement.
{"formula": "CaFeTi2O6", "space_group": "P4_2/nmc", "property": "surface energy and band edges", "of": {"face": "(1 1 0)", "terminations": ["2 O, with O at 0.42 Å beneath it as cut", "2 O, with Fe2Ti2O2 at 1.10 Å beneath it as cut"]}, "method": {"name": "r²SCAN+U (U = 2.5 eV on Fe and 1.4 eV on Ti) on a slab", "program": "dft"}, "notes": ["Those differ slightly, which adds to the error of any difference between the runs, and can by itself fail a check.", "The slab's two sides differ, so its energy and stress are their means, and any pair of numbers is in the order of the terminations.", "In the slab, the orbitals that have a U started from the crystal's own filling. The free atoms were slightly shaken. The outer ions' other fillings weren't searched, and one may lie lower.", "The slab is bare and stoichiometric. A learned potential (PET-OMat) chose its cut and starting positions, from which r²SCAN+U relaxed it, with its middle held.", "The remaining notes are on the crystal's structure and ground state.", "In our tests on oxides, the gap in r²SCAN with a U missed measured ones by 0.5 eV on average, and was about as often too wide as too narrow.", "r²SCAN+U can choose the wrong magnetic order, or give one to a crystal that really has none."], "caution": "Some of these results are doubtful; see the notes after them.", "structure": {"origin_choice": 2, "cell": {"a": 7.495, "c": 7.582}, "sites": [["Ca", "4d", 0.25, 0.25, 0.2227], ["Fe", "2a", 0.75, 0.25, 0.75], ["Fe", "2b", 0.75, 0.25, 0.25], ["Ti", "8e", 0, 0, 0], ["O", "8f", 0.0569, 0.9431, 0.25], ["O", "8g", 0.25, 0.0561, 0.9636], ["O", "8g", 0.25, 0.5418, 0.5726]], "relaxed_in": "r²SCAN+U (U = 2.5 eV on Fe and 1.4 eV on Ti)", "starting_structure": "a calculated one from the Materials Project", "slab": {"atoms": 80, "thickness_A": 10.6, "surface_cell": {"a": 7.58, "b": 10.6, "gamma": 90.0}}}, "values": {"mean_surface_energy_J_per_m2": null, "ionisation_energy_eV": null, "electron_affinity_eV": null}, "ground_state": {"method": "r²SCAN+U", "program": "dft", "energy_above_hull_meV_per_atom": 11, "magnetic_order": "ferromagnetic", "kind_of_order_is_decided_in_this_method": false}, "notes_on_the_results": {"notes": ["The slab, or the cell that it's set against, may not have kept the crystal's state of spins and orbitals. So its figures are unreliable, and none is given as a value.", "The cut breaks 10.0 Ca–O (2.47 to 2.73 Å), 10.0 Ti–O (1.94 to 1.98 Å) and 2.5 Fe–O (2.05 Å) bonds per nm², besides 5.0 Fe–O (2.81 Å) contacts, for the two new faces together.", "The remaining notes are on the crystal's structure and ground state.", "The magnetic order is undecided, since the lowest states are too close to rank with confidence.", "The gap depends on the order: in r²SCAN+U and on the same k-points, another state, with opposed spins and no net moment, has a gap that is 0.10 eV wider."], "on_the_method": {"known_error": "None applies, since it gives no value."}}, "run_times": {"this_property": ["The learned potential PET-OMat, first guess at the structure, which DFT may not use (40 atoms): 9 s on 4 vCPUs (AMD EPYC).", "The learned potential PET-OMat, screening and relaxations of candidate slabs, 5 runs: from 2.5 min (at most 96 atoms, 1 face) to 13 min (at most 200 atoms, 8 faces) on 16 vCPUs (AMD EPYC), summing to 26 min.", "r²SCAN+U single point, 10 runs (spin-polarised): from 12 s (40 atoms, 36 k-points) to 18 min (120 atoms, 9 k-points, cell with vacuum) on 16 vCPUs, summing to 46 min.", "r²SCAN+U single point, 2 runs (40 atoms, 30 k-points, spin-polarised): 74 to 81 s each on 4 vCPUs (Intel Xeon).", "r²SCAN+U relaxation in a fixed cell, 6 runs (spin-polarised): from 2.1 min (40 atoms, 36 k-points, 5 steps) to 18 min (120 atoms, 9 k-points, cell with vacuum, 9 steps) on 16 vCPUs, summing to 60 min.", "r²SCAN+U single point, 2 runs (120 atoms, spin-polarised, cell with vacuum): 16 min (6 k-points) and 30 min (9 k-points) on 16 vCPUs.", "r²SCAN+U single point (120 atoms, 64 k-points, spin-polarised, cell with vacuum): 1.7 h on 32 vCPUs (Intel Xeon).", "r²SCAN+U single point with band energies (120 atoms, 9 k-points, bands at 20 k-points, spin-polarised, cell with vacuum): 5.5 min on 16 vCPUs (AMD EPYC).", "r²SCAN+U single point with band energies (40 atoms, 3×3×3 k-mesh, bands at 1 k-point, spin-polarised): 48 s on 4 vCPUs (Intel Xeon).", "HSE06 single point with band energies (40 atoms, 3×3×3 k-mesh, bands at 2 k-points, spin-polarised): 6.3 min on 32 vCPUs (Intel Xeon).", "PBEsol+U single point (40 atoms, 8 k-points, spin-polarised): 26 s on 4 vCPUs (AMD EPYC).", "PBEsol+U search for the lowest filling of the orbitals (40 atoms, 8 k-points, spin-polarised, light settings): 14 min on 4 vCPUs (AMD EPYC).", "PBEsol+U single point (40 atoms, 8 k-points, spin-polarised): 26 s on 4 vCPUs (AMD EPYC).", "HSE06 single point with band energies (40 atoms, 3×3×3 k-mesh, bands at 2 k-points, spin-polarised): 1.7 min on 32 vCPUs (Intel Xeon).", "HSE06 single point (80 atoms, 4 k-points, spin-polarised, cell with vacuum): 2.0 h on 32 vCPUs (AMD EPYC).", "r²SCAN+U relaxation in a fixed cell, with its SCF unconverged (80 atoms, 6 k-points, spin-polarised, cell with vacuum): 14 min on 16 vCPUs (AMD EPYC).", "r²SCAN+U relaxation in a fixed cell (80 atoms, 6 k-points, spin-polarised, cell with vacuum, 12 steps): 2.5 h on 32 vCPUs (Intel Xeon).", "Together these used 257 vCPU-hours.", "These runs were for 4 cuts of its faces together."]}}